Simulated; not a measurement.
{"material": "amorphous Ga₀.₆Al₀.₄O₁.₀₉N₀.₂₇ on Si", "family": "amorphous insulators on silicon, germanium and other cubic channels", "design": {"channel": "Si", "host": "Ga", "guest": "Al", "share": 0.4, "nitrogen": 0.2}, "what": "one periodic stack of amorphous Ga₀.₆Al₀.₄O₁.₀₉N₀.₂₇ and Si(001), with two interfaces", "formula": "Al24Ga36N20O76Si88", "method": "A stack is periodic, with two abrupt interfaces on Si(001), and has no native oxide, interlayer, hydrogen or fixed charge. The insulator has just enough extra anions to take the electrons of the faces' cut bonds. The insulator was melted and quenched between the faces by the learned potential PET-MAD, with every mass set to 25 u, under restraints that keep the channel whole, its back bonds free of anions, the anions apart and the film unpolarised. Then r²SCAN relaxed it for up to about eight steps at one k-point, with the channel's inner planes held, and lined up the two sides by the potentials at their atoms. The insulator's edges are medians over 6 cells of the glass alone, which PET-MAD quenched and r²SCAN relaxed. They are from PBE0 with 1/ε∞ of exact exchange, in one snapshot of PET-MAD's zero-point and 300 K vibrations. The channel's edges are HSE06's at r²SCAN's lattice, with the valence edge raised as spin–orbit coupling raises r²SCAN's. The code is our DFT code, but for the channel's lattice and spin–orbit shift and the glass's ε∞, which are VASP's.", "check_against_measurements": {"summary": "This method failed its check, against internal photoemission from one group on 12 channels and photoemission from seven groups on silicon. Between channels, a change in the insulator's conduction edge over the channel's valence edge was 0.68 eV off (root mean square), where 0.5 was allowed and predicting no change gives 0.70. A change of insulator was 0.69 eV off for electrons, against 0.64, and 0.87 for holes, against 0.92. Without silica, both were about twice as far off as predicting no change. Against internal photoemission, the conduction edges of insulators other than silica lay 0.5 eV too low on silicon, on average, and 0.5 eV too high on germanium. Barriers for holes were 0.7 eV too high on average, and Al₂O₃'s and HfO₂'s on silicon 0.9 to 2.3 eV too high. Nine of the alloy channels weren't compared, SiGe among them. The channel's gap, which the barrier for electrons subtracts, is unchecked, as are the density, the permittivity and the bonds.", "properties": {}}, "caveats": ["The potential feels no long-range field, and it sets where the ions near the interface end up, and so the interface's dipole. Melting eight pairs again in r²SCAN moved their mean barriers by up to 0.7 eV, and the standard errors leave that out.", "A stack has a gap if r²SCAN gives it over 0.3 eV at its one k-point. The others are averaged in, and the mean is unsound if they are the majority.", "By our own rule, a cell is partly crystallised if its cations' strongest Bragg peak is over half a perfect crystal's. Glassy ones have 0.15 to 0.4 of it, and some lie between.", "The hybrid's gaps of these glasses can miss those of real films by about 2 eV either way. Silica's is 9.9 eV against a measured 8.9 (Afanas'ev and Stesmans, 2000)."], "this_stack": {"electron_barrier_ev": 0.739, "hole_barrier_ev": 2.495, "r2scan_gap_at_one_k_point_ev": 0.413}, "mean_of_all_stacks": {"electron_barrier_ev": null, "hole_barrier_ev": null, "percent_with_a_gap": 10.0}, "partly_crystallised": false, "strongest_bragg_peak_of_the_cations": 0.199, "mean_atom_of_the_channel_faces": {"bonds_to_insulator_anions": 2.0, "bonds_to_insulator_cations": 0.062, "bonds_along_the_face": 0.0, "share_with_under_four_bonds": 0.0}, "largest_force_left_ev_angstrom": 0.053, "quench_ps": 14.4, "structure_from_learned_potential": {"lattice_angstrom": [[10.88, 0.0, 0.0], [0.0, 10.88, 0.0], [0.0, 0.0, 32.447]], "sites_fractional": [["Si", 0.0194, 0.0248, 0.4182], ["Si", 0.2284, 0.2357, 0.4231], ["Si", 0.0075, 0.5376, 0.4176], ["Si", 0.2174, 0.7404, 0.4202], ["Si", 0.5242, 0.034, 0.4251], ["Si", 0.741, 0.2362, 0.4193], ["Si", 0.5447, 0.5179, 0.429], ["Si", 0.7334, 0.7346, 0.4141], ["Si", 0.1233, 0.3821, 0.381], ["Si", 0.3741, 0.1298, 0.3803], ["Si", 0.1218, 0.8787, 0.3753], ["Si", 0.3814, 0.6259, 0.3863], ["Si", 0.6281, 0.379, 0.3787], ["Si", 0.8735, 0.1246, 0.3761], ["Si", 0.6143, 0.8805, 0.3789], ["Si", 0.8711, 0.6298, 0.3711], ["Si", 0.0014, 0.2544, 0.3367], ["Si", 0.2545, 0.0028, 0.3361], ["Si", 0.0006, 0.7546, 0.3331], ["Si", 0.2558, 0.5031, 0.3391], ["Si", 0.4994, 0.253, 0.3371], ["Si", 0.748, 0.9966, 0.3359], ["Si", 0.4941, 0.7494, 0.3378], ["Si", 0.749, 0.4964, 0.3339], ["Si", 0.125, 0.125, 0.2934], ["Si", 0.375, 0.375, 0.2934], ["Si", 0.125, 0.625, 0.2934], ["Si", 0.375, 0.875, 0.2934], ["Si", 0.625, 0.125, 0.2934], ["Si", 0.875, 0.375, 0.2934], ["Si", 0.625, 0.625, 0.2934], ["Si", 0.875, 0.875, 0.2934], ["Si", 0.0, 0.0, 0.2515], ["Si", 0.25, 0.25, 0.2515], ["Si", 0.0, 0.5, 0.2515], ["Si", 0.25, 0.75, 0.2515], ["Si", 0.5, 0.0, 0.2515], ["Si", 0.75, 0.25, 0.2515], ["Si", 0.5, 0.5, 0.2515], ["Si", 0.75, 0.75, 0.2515], ["Si", 0.125, 0.375, 0.2096], ["Si", 0.375, 0.125, 0.2096], ["Si", 0.125, 0.875, 0.2096], ["Si", 0.375, 0.625, 0.2096], ["Si", 0.625, 0.375, 0.2096], ["Si", 0.875, 0.125, 0.2096], ["Si", 0.625, 0.875, 0.2096], ["Si", 0.875, 0.625, 0.2096], ["Si", 0.0, 0.25, 0.1677], ["Si", 0.25, 0.0, 0.1677], ["Si", 0.0, 0.75, 0.1677], ["Si", 0.25, 0.5, 0.1677], ["Si", 0.5, 0.25, 0.1677], ["Si", 0.75, 0.0, 0.1677], ["Si", 0.5, 0.75, 0.1677], ["Si", 0.75, 0.5, 0.1677], ["Si", 0.125, 0.125, 0.1257], ["Si", 0.375, 0.375, 0.1257], ["Si", 0.125, 0.625, 0.1257], ["Si", 0.375, 0.875, 0.1257], ["Si", 0.625, 0.125, 0.1257], ["Si", 0.875, 0.375, 0.1257], ["Si", 0.625, 0.625, 0.1257], ["Si", 0.875, 0.875, 0.1257], ["Si", 0.0084, 0.9931, 0.0826], ["Si", 0.2492, 0.2494, 0.0837], ["Si", 0.0014, 0.5007, 0.0829], ["Si", 0.249, 0.7502, 0.082], ["Si", 0.5073, 0.9978, 0.0816], ["Si", 0.7505, 0.2434, 0.0848], ["Si", 0.5024, 0.4994, 0.0842], ["Si", 0.7475, 0.7509, 0.0814], ["Si", 0.1295, 0.3773, 0.0408], ["Si", 0.3764, 0.1251, 0.0426], ["Si", 0.1284, 0.8703, 0.0352], ["Si", 0.3783, 0.6234, 0.0421], ["Si", 0.6218, 0.3653, 0.0441], ["Si", 0.8792, 0.119, 0.044], ["Si", 0.6304, 0.8755, 0.0345], ["Si", 0.8718, 0.6209, 0.0403], ["Si", 0.9842, 0.2628, 0.0036], ["Si", 0.284, 0.9857, 0.997], ["Si", 0.9789, 0.753, 0.9948], ["Si", 0.2702, 0.4886, 0.9988], ["Si", 0.472, 0.2732, 0.0001], ["Si", 0.7927, 0.9835, 0.9941], ["Si", 0.4789, 0.7576, 0.996], ["Si", 0.7675, 0.4626, 0.0034], ["N", 0.4034, 0.2953, 0.5472], ["Ga", 0.0676, 0.1091, 0.4939], ["Ga", 0.1656, 0.5491, 0.5346], ["O", 0.0411, 0.4325, 0.527], ["Al", 0.6991, 0.3814, 0.7169], ["Al", 0.1078, 0.5915, 0.9216], ["Ga", 0.9146, 0.1483, 0.925], ["O", 0.4786, 0.1031, 0.8086], ["Al", 0.0949, 0.3974, 0.6999], ["Ga", 0.9299, 0.7269, 0.5646], ["O", 0.7964, 0.4625, 0.524], ["O", 0.1012, 0.0657, 0.7897], ["O", 0.713, 0.9516, 0.73], ["O", 0.4708, 0.0035, 0.895], ["O", 0.5131, 0.9697, 0.5638], ["O", 0.9266, 0.5033, 0.459], ["N", 0.5972, 0.6072, 0.8577], ["N", 0.8278, 0.6451, 0.6076], ["O", 0.3966, 0.7567, 0.8787], ["Ga", 0.3869, 0.4487, 0.7841], ["O", 0.4431, 0.9662, 0.6546], ["N", 0.2049, 0.031, 0.5215], ["Ga", 0.8161, 0.1079, 0.5439], ["Al", 0.749, 0.3996, 0.9168], ["N", 0.1039, 0.6998, 0.5579], ["Ga", 0.2677, 0.9666, 0.643], ["Ga", 0.7537, 0.0777, 0.6145], ["Ga", 0.2795, 0.1591, 0.5551], ["N", 0.4314, 0.618, 0.7717], ["Al", 0.5501, 0.0144, 0.8463], ["O", 0.3255, 0.0827, 0.6039], ["O", 0.9448, 0.123, 0.727], ["Ga", 0.4571, 0.9547, 0.7734], ["O", 0.325, 0.2454, 0.8917], ["O", 0.3736, 0.3834, 0.9848], ["N", 0.5139, 0.7052, 0.9482], ["N", 0.7043, 0.674, 0.7691], ["O", 0.6464, 0.1761, 0.5256], ["N", 0.1148, 0.1373, 0.4374], ["Ga", 0.3295, 0.7457, 0.7506], ["N", 0.1153, 0.9767, 0.6691], ["Ga", 0.8303, 0.5431, 0.7836], ["O", 0.8742, 0.1521, 0.6486], ["Ga", 0.8657, 0.8709, 0.4931], ["O", 0.3824, 0.8739, 0.987], ["O", 0.0687, 0.844, 0.8154], ["O", 0.8148, 0.2923, 0.4572], ["N", 0.4841, 0.9921, 0.4737], ["O", 0.3308, 0.8204, 0.5344], ["O", 0.5044, 0.4366, 0.4681], ["O", 0.9062, 0.3704, 0.5968], ["Ga", 0.7494, 0.6658, 0.8823], ["O", 0.8787, 0.3654, 0.9898], ["O", 0.2395, 0.5226, 0.5903], ["Al", 0.0723, 0.8207, 0.6882], ["O", 0.0976, 0.4502, 0.8909], ["O", 0.5515, 0.7295, 0.5935], ["Ga", 0.5067, 0.2109, 0.7632], ["Al", 0.028, 0.3138, 0.5637], ["O", 0.3795, 0.4656, 0.8966], ["O", 0.3084, 0.8805, 0.7899], ["N", 0.5993, 0.1763, 0.6113], ["O", 0.4858, 0.0626, 0.7309], ["O", 0.2926, 0.2826, 0.4648], ["O", 0.0304, 0.1925, 0.9625], ["Ga", 0.3809, 0.4051, 0.6947], ["Al", 0.4586, 0.3255, 0.9143], ["O", 0.475, 0.8223, 0.7302], ["O", 0.9711, 0.4705, 0.6719], ["Al", 0.0039, 0.1988, 0.7755], ["O", 0.6959, 0.4785, 0.9601], ["N", 0.9347, 0.0425, 0.8766], ["O", 0.381, 0.3177, 0.745], ["Al", 0.4867, 0.0556, 0.6112], ["Al", 0.0127, 0.1109, 0.6764], ["O", 0.0981, 0.6978, 0.6522], ["N", 0.9194, 0.7599, 0.6993], ["N", 0.6618, 0.6196, 0.4436], ["Ga", 0.5915, 0.3335, 0.6363], ["O", 0.8497, 0.1547, 0.7941], ["Ga", 0.3246, 0.3763, 0.596], ["Al", 0.2451, 0.3906, 0.874], ["Ga", 0.7821, 0.5865, 0.4843], ["Ga", 0.9309, 0.6317, 0.6597], ["O", 0.1118, 0.6379, 0.4325], ["O", 0.604, 0.3636, 0.8922], ["O", 0.0739, 0.3395, 0.7517], ["O", 0.87, 0.7652, 0.8579], ["O", 0.3031, 0.8149, 0.6134], ["O", 0.6502, 0.7253, 0.6853], ["Al", 0.3173, 0.0798, 0.904], ["O", 0.9763, 0.9805, 0.4655], ["O", 0.6355, 0.1345, 0.4319], ["O", 0.7836, 0.4232, 0.825], ["Ga", 0.3344, 0.9322, 0.4904], ["Al", 0.7874, 0.4793, 0.579], ["Ga", 0.7806, 0.1036, 0.7433], ["O", 0.5581, 0.4674, 0.7117], ["O", 0.2697, 0.0582, 0.9544], ["Ga", 0.2471, 0.8226, 0.869], ["Ga", 0.5657, 0.9393, 0.6937], ["N", 0.8521, 0.2837, 0.8931], ["O", 0.8327, 0.8041, 0.4422], ["Al", 0.903, 0.3246, 0.6502], ["O", 0.8403, 0.5262, 0.8957], ["O", 0.2903, 0.5201, 0.5021], ["Ga", 0.4666, 0.6114, 0.9009], ["N", 0.2216, 0.986, 0.8714], ["Al", 0.9076, 0.3671, 0.4947], ["O", 0.1743, 0.2742, 0.5815], ["Al", 0.5722, 0.2705, 0.5606], ["Ga", 0.6232, 0.4378, 0.8404], ["Ga", 0.6802, 0.7572, 0.627], ["O", 0.6645, 0.2322, 0.7379], ["O", 0.8345, 0.7123, 0.5171], ["O", 0.0599, 0.2662, 0.6692], ["O", 0.5498, 0.8742, 0.8165], ["O", 0.8228, 0.4468, 0.7394], ["Ga", 0.8091, 0.9231, 0.8786], ["O", 0.1329, 0.6956, 0.8775], ["Ga", 0.5717, 0.6312, 0.7281], ["Al", 0.0916, 0.4251, 0.7979], ["O", 0.2462, 0.4278, 0.8191], ["Al", 0.3735, 0.3873, 0.4957], ["O", 0.6422, 0.4059, 0.5842], ["O", 0.5185, 0.362, 0.8057], ["O", 0.7855, 0.0576, 0.9507], ["O", 0.011, 0.6812, 0.9527], ["Al", 0.4343, 0.8224, 0.5763], ["N", 0.4241, 0.3656, 0.6427], ["O", 0.8837, 0.866, 0.9842], ["O", 0.9705, 0.8912, 0.5432], ["Al", 0.1543, 0.9138, 0.7754], ["O", 0.6834, 0.9324, 0.6416], ["O", 0.7014, 0.0479, 0.8565], ["N", 0.9884, 0.5557, 0.8132], ["O", 0.7452, 0.9747, 0.5113], ["Al", 0.0126, 0.7063, 0.8379], ["O", 0.2216, 0.5546, 0.9576], ["O", 0.0197, 0.3021, 0.8256], ["Al", 0.9314, 0.4168, 0.8594], ["Ga", 0.7752, 0.7849, 0.7258], ["O", 0.1739, 0.8065, 0.7329], ["N", 0.9539, 0.2097, 0.5243], ["Ga", 0.8234, 0.1693, 0.8493], ["Ga", 0.1488, 0.8636, 0.5399], ["O", 0.5126, 0.2307, 0.9543], ["Ga", 0.5173, 0.8471, 0.9141], ["Ga", 0.5703, 0.7048, 0.8084], ["O", 0.2391, 0.829, 0.4592], ["O", 0.6876, 0.8247, 0.9013], ["Ga", 0.1991, 0.6789, 0.6085], ["Al", 0.591, 0.0232, 0.5164], ["O", 0.2326, 0.4786, 0.7032], ["Ga", 0.0741, 0.0099, 0.8461], ["O", 0.7405, 0.3595, 0.6645]]}, "structure_after_r2scan": {"lattice_angstrom": [[10.88, 0.0, 0.0], [0.0, 10.88, 0.0], [0.0, 0.0, 32.447]], "sites_fractional": [["Si", 0.02, 0.0229, 0.4192], ["Si", 0.2287, 0.2343, 0.4242], ["Si", 0.0083, 0.537, 0.4186], ["Si", 0.2187, 0.7393, 0.4203], ["Si", 0.5248, 0.0321, 0.4263], ["Si", 0.7425, 0.2337, 0.4201], ["Si", 0.5448, 0.516, 0.4298], ["Si", 0.7352, 0.7326, 0.4149], ["Si", 0.1227, 0.3807, 0.3813], ["Si", 0.3747, 0.1282, 0.3808], ["Si", 0.1211, 0.8777, 0.3752], ["Si", 0.3817, 0.6239, 0.3857], ["Si", 0.6286, 0.3769, 0.379], ["Si", 0.8747, 0.1227, 0.3761], ["Si", 0.6151, 0.8791, 0.3795], ["Si", 0.8724, 0.6276, 0.3713], ["Si", 0.0014, 0.2536, 0.337], ["Si", 0.2539, 0.0024, 0.3367], ["Si", 0.9999, 0.7536, 0.3335], ["Si", 0.2546, 0.5021, 0.3393], ["Si", 0.4995, 0.252, 0.3375], ["Si", 0.7477, 0.9962, 0.3363], ["Si", 0.4947, 0.7488, 0.3381], ["Si", 0.7485, 0.4955, 0.3345], ["Si", 0.125, 0.125, 0.2934], ["Si", 0.375, 0.375, 0.2934], ["Si", 0.125, 0.625, 0.2934], ["Si", 0.375, 0.875, 0.2934], ["Si", 0.625, 0.125, 0.2934], ["Si", 0.875, 0.375, 0.2934], ["Si", 0.625, 0.625, 0.2934], ["Si", 0.875, 0.875, 0.2934], ["Si", 0.0, 0.0, 0.2515], ["Si", 0.25, 0.25, 0.2515], ["Si", 0.0, 0.5, 0.2515], ["Si", 0.25, 0.75, 0.2515], ["Si", 0.5, 0.0, 0.2515], ["Si", 0.75, 0.25, 0.2515], ["Si", 0.5, 0.5, 0.2515], ["Si", 0.75, 0.75, 0.2515], ["Si", 0.125, 0.375, 0.2096], ["Si", 0.375, 0.125, 0.2096], ["Si", 0.125, 0.875, 0.2096], ["Si", 0.375, 0.625, 0.2096], ["Si", 0.625, 0.375, 0.2096], ["Si", 0.875, 0.125, 0.2096], ["Si", 0.625, 0.875, 0.2096], ["Si", 0.875, 0.625, 0.2096], ["Si", 0.0, 0.25, 0.1677], ["Si", 0.25, 0.0, 0.1677], ["Si", 0.0, 0.75, 0.1677], ["Si", 0.25, 0.5, 0.1677], ["Si", 0.5, 0.25, 0.1677], ["Si", 0.75, 0.0, 0.1677], ["Si", 0.5, 0.75, 0.1677], ["Si", 0.75, 0.5, 0.1677], ["Si", 0.125, 0.125, 0.1257], ["Si", 0.375, 0.375, 0.1257], ["Si", 0.125, 0.625, 0.1257], ["Si", 0.375, 0.875, 0.1257], ["Si", 0.625, 0.125, 0.1257], ["Si", 0.875, 0.375, 0.1257], ["Si", 0.625, 0.625, 0.1257], ["Si", 0.875, 0.875, 0.1257], ["Si", 0.0068, 0.994, 0.0825], ["Si", 0.249, 0.2501, 0.084], ["Si", 0.0011, 0.5008, 0.0837], ["Si", 0.2478, 0.7515, 0.0827], ["Si", 0.5071, 0.9987, 0.0819], ["Si", 0.7497, 0.2432, 0.0848], ["Si", 0.5015, 0.4999, 0.0846], ["Si", 0.747, 0.7521, 0.082], ["Si", 0.1292, 0.3786, 0.0413], ["Si", 0.3763, 0.1265, 0.043], ["Si", 0.1278, 0.8708, 0.0356], ["Si", 0.3765, 0.6252, 0.0429], ["Si", 0.6203, 0.3656, 0.0445], ["Si", 0.8776, 0.1197, 0.0433], ["Si", 0.6294, 0.8765, 0.0346], ["Si", 0.8707, 0.6209, 0.042], ["Si", 0.9833, 0.2662, 0.0047], ["Si", 0.2826, 0.987, 0.9984], ["Si", 0.9774, 0.7519, 0.9973], ["Si", 0.2698, 0.4904, 0.9998], ["Si", 0.4712, 0.2747, 0.0004], ["Si", 0.7921, 0.9814, 0.9941], ["Si", 0.477, 0.7594, 0.9975], ["Si", 0.7664, 0.4649, 0.0051], ["N", 0.4015, 0.2963, 0.5483], ["Ga", 0.0671, 0.1082, 0.495], ["Ga", 0.1629, 0.5486, 0.5362], ["O", 0.0401, 0.43, 0.5278], ["Al", 0.6944, 0.3936, 0.7178], ["Al", 0.1037, 0.5927, 0.9238], ["Ga", 0.9163, 0.1605, 0.9252], ["O", 0.4794, 0.1151, 0.8106], ["Al", 0.0907, 0.404, 0.7009], ["Ga", 0.9263, 0.7283, 0.5663], ["O", 0.7952, 0.4619, 0.5249], ["O", 0.0931, 0.0731, 0.7913], ["O", 0.7088, 0.9614, 0.7308], ["O", 0.4627, 0.0093, 0.8969], ["O", 0.5093, 0.969, 0.5649], ["O", 0.9263, 0.5025, 0.4597], ["N", 0.5914, 0.6178, 0.8592], ["N", 0.8227, 0.6472, 0.6088], ["O", 0.3874, 0.7636, 0.8813], ["Ga", 0.3805, 0.4599, 0.7854], ["O", 0.4377, 0.969, 0.6562], ["N", 0.2038, 0.0296, 0.5224], ["Ga", 0.8154, 0.1057, 0.5451], ["Al", 0.7434, 0.4085, 0.9181], ["N", 0.0998, 0.6988, 0.5593], ["Ga", 0.2625, 0.9715, 0.644], ["Ga", 0.7512, 0.0793, 0.616], ["Ga", 0.2779, 0.1596, 0.5558], ["N", 0.4251, 0.6294, 0.7734], ["Al", 0.5448, 0.023, 0.849], ["O", 0.3238, 0.0845, 0.6046], ["O", 0.9399, 0.1314, 0.7287], ["Ga", 0.4545, 0.969, 0.7751], ["O", 0.3187, 0.252, 0.8931], ["O", 0.3741, 0.3865, 0.9849], ["N", 0.5096, 0.7067, 0.9496], ["N", 0.6976, 0.6861, 0.7712], ["O", 0.6447, 0.1753, 0.527], ["N", 0.1155, 0.135, 0.4376], ["Ga", 0.3262, 0.7594, 0.7524], ["N", 0.1107, 0.9821, 0.6703], ["Ga", 0.8235, 0.5551, 0.7853], ["O", 0.8698, 0.1569, 0.65], ["Ga", 0.8651, 0.87, 0.4943], ["O", 0.3834, 0.878, 0.9859], ["O", 0.0661, 0.8498, 0.8177], ["O", 0.8159, 0.2902, 0.4579], ["N", 0.4839, 0.9917, 0.4748], ["O", 0.328, 0.818, 0.5348], ["O", 0.5021, 0.4364, 0.4688], ["O", 0.9036, 0.3724, 0.5977], ["Ga", 0.7423, 0.6789, 0.8848], ["O", 0.8766, 0.3675, 0.9908], ["O", 0.2375, 0.5234, 0.5916], ["Al", 0.0675, 0.826, 0.6897], ["O", 0.0925, 0.4554, 0.892], ["O", 0.5443, 0.7311, 0.5962], ["Ga", 0.5039, 0.2246, 0.7656], ["Al", 0.0254, 0.3128, 0.5651], ["O", 0.3746, 0.4715, 0.8968], ["O", 0.3046, 0.8976, 0.789], ["N", 0.5967, 0.1771, 0.6124], ["O", 0.4834, 0.0755, 0.7322], ["O", 0.2918, 0.2814, 0.4659], ["O", 0.0309, 0.2002, 0.9628], ["Ga", 0.3782, 0.4125, 0.6957], ["Al", 0.4529, 0.3321, 0.9157], ["O", 0.4729, 0.8325, 0.7316], ["O", 0.9667, 0.4756, 0.6726], ["Al", 0.9974, 0.2077, 0.7776], ["O", 0.6941, 0.4847, 0.9622], ["N", 0.9298, 0.0548, 0.8774], ["O", 0.3764, 0.3278, 0.7465], ["Al", 0.4848, 0.0552, 0.6125], ["Al", 0.008, 0.1163, 0.6782], ["O", 0.0913, 0.7042, 0.6531], ["N", 0.914, 0.7664, 0.7008], ["N", 0.6619, 0.6176, 0.4435], ["Ga", 0.589, 0.3342, 0.6375], ["O", 0.8422, 0.1641, 0.7955], ["Ga", 0.3228, 0.3768, 0.5973], ["Al", 0.2396, 0.397, 0.8751], ["Ga", 0.7812, 0.5856, 0.4853], ["Ga", 0.9248, 0.637, 0.6615], ["O", 0.1124, 0.6378, 0.4326], ["O", 0.5981, 0.3738, 0.8937], ["O", 0.0666, 0.3494, 0.7529], ["O", 0.8661, 0.779, 0.8634], ["O", 0.2942, 0.8196, 0.6134], ["O", 0.6479, 0.7291, 0.6869], ["Al", 0.3109, 0.0866, 0.906], ["O", 0.9748, 0.9801, 0.4663], ["O", 0.6364, 0.1325, 0.4319], ["O", 0.777, 0.4321, 0.8255], ["Ga", 0.3334, 0.932, 0.4915], ["Al", 0.7844, 0.4806, 0.5801], ["Ga", 0.7751, 0.1138, 0.7447], ["O", 0.5523, 0.4778, 0.7128], ["O", 0.264, 0.0617, 0.9563], ["Ga", 0.237, 0.8291, 0.8747], ["Ga", 0.5598, 0.9494, 0.6956], ["N", 0.8465, 0.2934, 0.8942], ["O", 0.8329, 0.8024, 0.4433], ["Al", 0.8994, 0.3292, 0.6516], ["O", 0.8317, 0.5356, 0.8963], ["O", 0.2863, 0.519, 0.5029], ["Ga", 0.4606, 0.6175, 0.9023], ["N", 0.2154, 0.9926, 0.8731], ["Al", 0.9066, 0.3662, 0.4959], ["O", 0.1723, 0.2742, 0.5824], ["Al", 0.5703, 0.2706, 0.5616], ["Ga", 0.618, 0.4491, 0.8421], ["Ga", 0.6747, 0.7592, 0.6291], ["O", 0.6611, 0.2449, 0.7395], ["O", 0.8332, 0.7116, 0.5181], ["O", 0.0557, 0.2713, 0.6708], ["O", 0.5429, 0.8854, 0.818], ["O", 0.8149, 0.4669, 0.7392], ["Ga", 0.8008, 0.9411, 0.8888], ["O", 0.1251, 0.7012, 0.8809], ["Ga", 0.567, 0.6406, 0.7304], ["Al", 0.0844, 0.4358, 0.7994], ["O", 0.2398, 0.4367, 0.8203], ["Al", 0.3714, 0.3873, 0.4969], ["O", 0.6402, 0.4059, 0.585], ["O", 0.5138, 0.3753, 0.8066], ["O", 0.7912, 0.0462, 0.9477], ["O", 0.007, 0.6788, 0.9553], ["Al", 0.4284, 0.8227, 0.5775], ["N", 0.4227, 0.3699, 0.6439], ["O", 0.8816, 0.8631, 0.9853], ["O", 0.9689, 0.892, 0.5445], ["Al", 0.1482, 0.9221, 0.7773], ["O", 0.6772, 0.9362, 0.6425], ["O", 0.6944, 0.0585, 0.8608], ["N", 0.9808, 0.5661, 0.8153], ["O", 0.7439, 0.9734, 0.5123], ["Al", 0.004, 0.7162, 0.8416], ["O", 0.2201, 0.5555, 0.9586], ["O", 0.0123, 0.3123, 0.8265], ["Al", 0.9229, 0.4262, 0.8604], ["Ga", 0.7693, 0.7933, 0.7271], ["O", 0.1666, 0.8121, 0.7351], ["N", 0.952, 0.2084, 0.5254], ["Ga", 0.8163, 0.1767, 0.8509], ["Ga", 0.148, 0.8629, 0.5422], ["O", 0.5104, 0.2332, 0.9542], ["Ga", 0.5061, 0.8533, 0.9174], ["Ga", 0.5642, 0.7165, 0.8106], ["O", 0.2435, 0.83, 0.4581], ["O", 0.676, 0.8343, 0.904], ["Ga", 0.1935, 0.6791, 0.6101], ["Al", 0.5897, 0.0225, 0.518], ["O", 0.2287, 0.485, 0.7029], ["Ga", 0.0676, 0.0157, 0.8478], ["O", 0.7367, 0.365, 0.6657]]}, "definitions": "The barrier for holes is the channel's valence edge less the insulator's, and that for electrons is the insulator's conduction edge less the channel's. By our own rule, the glass's valence edge passes over one filled level for every 20 anions, which in oxides usually puts it 0.2 to 0.7 eV under the highest, and with nitrogen can put it further. Its conduction edge passes over up to as many empty levels that are spread over fewer than ten atoms.", "notes_on_the_results": {"why_null": "Most of this design's stacks have no gap, so charge can cross their interfaces and pin the line-up. The mean barriers are left null, as are those of each stack with no gap."}, "run_times": ["r²SCAN and HSE06 on the channel's crystal in our DFT code (8 atoms): 26 s on 16 vCPUs (Intel Xeon).", "melt, quench and vibrations of the glass with PET-MAD, 6 runs (130 atoms): 3,123 to 5,122 s each on 4 vCPUs (AMD EPYC).", "r²SCAN relaxation of the glass in our DFT code, 6 runs (130 atoms): 196 to 687 s each on 16 vCPUs (AMD EPYC).", "levels of the glass in our DFT code, once with HSE06 and twice with dielectric-dependent PBE0, 6 runs (130 atoms): 336 to 909 s each on 16 vCPUs (AMD EPYC, Intel Xeon).", "melt and quench of the insulator on the channel with PET-MAD, 10 runs (244 atoms): 573 to 1,745 s each on 16 vCPUs (AMD EPYC, Intel Xeon).", "r²SCAN relaxation of the stack in our DFT code, 10 runs (244 atoms): 119 to 172 s each on 16 vCPUs (AMD EPYC, Intel Xeon)."]}